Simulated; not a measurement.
{"formula": "Ca3Ga2Ge4O14", "space_group": "C2", "property": "Pockels effect", "method": {"name": "r²SCAN perturbation theory for χ⁽²⁾, the Raman tensors, the Born charges and the vibrations at Γ, in a clamped cell at 0 K and at low optical frequency", "program": "The DFT code, with our own scripts for combining those by Veithen, Gonze and Ghosez's formula", "known_error": "The error of these figures isn't known, since our tests against measurement counted no such run."}, "notes": ["The remaining notes are on the crystal's structure and ground state.", "The gap in r²SCAN is typically 20 to 30% too narrow, by our tests."], "structure": {"cell": {"a": 13.868, "b": 8.166, "c": 4.97, "beta": 91.39}, "sites": [["Ca", "2a", 0, 0, 0], ["Ca", "4c", 0.2137, 0.3821, 0.9998], ["Ga", "4c", 0.1141, 0.7143, 0.4829], ["Ge", "2a", 0, 0.5912, 0], ["Ge", "2b", 0, 0.345, 0.5], ["Ge", "4c", 0.1688, 0.0919, 0.4663], ["O", "4c", 0.0351, 0.7608, 0.7634], ["O", "4c", 0.0681, 0.4384, 0.7556], ["O", "4c", 0.0713, 0.2045, 0.3127], ["O", "4c", 0.1095, 0.5579, 0.2168], ["O", "4c", 0.1539, 0.9033, 0.2997], ["O", "4c", 0.1651, 0.089, 0.8101], ["O", "4c", 0.2308, 0.6812, 0.6817]], "relaxed_in": "r²SCAN", "starting_structure": "a calculated one from the Materials Project"}, "values": {"largest_r_pm_per_V": null, "largest_n3r_pm_per_V": null, "largest_n3r_over_the_permittivity_along_the_field_pm_per_V": null}, "ground_state": {"method": "r²SCAN", "program": "dft", "energy_above_hull_meV_per_atom": 31, "magnetic_order": "none"}, "notes_on_the_results": {"notes": ["This run failed a check, so its figures are only in these notes, as calculated, and aren't given as values. The clamped permittivity, which follows the same vibrations, rests on a polar vibration so soft, at 35 cm⁻¹, that a small error in the forces would change it by more than a fifth. That vibration's kinetic energy is 75% O and 22% Ca.", "The electrons' response keeps r²SCAN's own gap, which is about 4.0 eV on its k-mesh, though a mesh can miss the band edges. The cell is clamped, as above its acoustic resonances, so the part that a piezoelectric strain adds is left out.", "r in pm/V, with its electrons' and its ions' parts in brackets, and x along a, y along b and z normal to both: r₆₁ = −2.01 (−0.48, −1.53), r₂₂ = +1.81 (+0.53, +1.27), r₁₂ = −1.50 (−0.48, −1.01), r₄₁ = +1.11 (+0.02, +1.09), r₆₃ = +0.62 (+0.02, +0.60), r₄₃ = −0.62 (−0.02, −0.60), and the other independent entries are smaller.", "The largest coefficient for any polarisation of the light and direction of the field is 2.49 pm/V, for light polarised at θ = 68° from z and φ = 126° from x, and a field at θ = 70° from z and φ = −165° from x. The clamped permittivity along that field is 16.9.", "Of that coefficient, taken as positive, the electrons give +0.41 pm/V and the ions +2.08. The ions' largest parts come from the vibrations at 117 cm⁻¹ (+0.80 pm/V, with its kinetic energy 49% on Ca, 28% on O and 19% on Ge) and 35 cm⁻¹ (+0.34 pm/V, with 75% on O and 22% on Ca). With the force constants stiffer by an assumed error of 0.06 eV/Å², the largest r would be about 2.30 pm/V. With them as much softer, it could change far more.", "The electrons' refractive index n at low frequency is 1.812 for light polarised at θ = 88° from z and φ = 180° from x; 1.814 along b; 1.841 at θ = 2° from z and φ = 0° from x (x lies along a, and z is normal to a and b). A field E changes the refractive index n by −n³rE/2.", "The product n³r reaches 14.9 pm/V, for about the same light and field as r.", "The ratio of n³r to the clamped permittivity along the field reaches 0.95 pm/V, for light polarised at θ = 69° from z and φ = 122° from x, and a field at θ = 80° from z and φ = −156° from x. There n is 1.816, the clamped permittivity is 15.4, and r is 2.44 pm/V, of which the electrons give +0.43 pm/V and the ions +2.00. The ions' largest part comes from the vibration at 117 cm⁻¹ (+0.79 pm/V, with its kinetic energy 49% on Ca, 28% on O and 19% on Ge)."]}, "run_times": {"this_property": ["r²SCAN DFPT Raman tensors and χ⁽²⁾ with their ground state (23 atoms, 16 k-points, 45-point k-mesh for the density and further k-points of its own for the field's response): 1.9 min on 16 vCPUs (AMD EPYC).", "r²SCAN DFPT Γ-point phonons, permittivity and Born charges with their ground state (23 atoms, 36 k-points, further k-points of its own for the field's response): 66 s on 16 vCPUs (AMD EPYC).", "Together these used 48 vCPU-minutes."]}}